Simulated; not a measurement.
{"formula": "V5GeSi2", "space_group": "I4/mcm", "property": "orbital make-up of the electronic states", "method": {"name": "r²SCAN, with Löwdin's projections of the states", "program": "our DFT code", "known_error": "In our tests on 61 crystals, our DFT code and VASP agreed within 0.05 eV on a centre and 1 point on a share nine times in ten, but another choice of orbitals often changes a share by 10 to 60% of itself, and typically moves a centre by 0.1 eV, or by 0.3 for an early metal's d and 0.7 for a metal's p."}, "notes": ["Our DFT code projects the states on free atoms' orbitals, made orthogonal by Löwdin's method, and our own script averages over energy, so counts and shares are approximate.", "A shell's centre is the mean energy of the middle 80% of its filled states, over all its element's atoms, and its marks are the means around their 10% and 90% points. Its count includes its share of the bonds, so a formally empty shell has one too.", "Energies are from the Fermi level, and states are counted down to −17 eV. A shell may have gaps between its marks, so its centre is a mean and needn't be a level. Weight in a distant band can pull a mark far out, and the centre too.", "Densities of states are of both spins, and are converged to about 5%, except beside narrow peaks and in dips. Those at the Fermi level are averaged over about 0.1 eV, so beside a steep edge they take in its tail.", "The rest of the states lies in shells that aren't named, such as most elements' outer s, or in no orbital, as between the atoms. Most metals' empty p shells aren't projected on, so their neighbours' counts and shares take in part of that weight."], "structure": {"cell": {"a": 6.197, "c": 11.032}, "sites": [["V", "4c", 0, 0, 0], ["V", "16l", 0.1642, 0.6642, 0.15], ["Ge", "4a", 0, 0, 0.25], ["Si", "8h", 0.367, 0.867, 0]], "relaxed_in": "r²SCAN", "starting_structure": "a calculated one from the Alexandria database"}, "values": {"filled_shells": {"V 3d": {"electrons_per_atom": 4.0, "centre_eV": -2.07, "lower_mark_eV": -4.9, "upper_mark_eV": -0.6}, "Ge 4s": {"electrons_per_atom": 1.4, "centre_eV": -9.78, "lower_mark_eV": -10.5, "upper_mark_eV": -7.1}, "Ge 4p": {"electrons_per_atom": 3.2, "centre_eV": -3.76, "lower_mark_eV": -5.8, "upper_mark_eV": -2.3}, "Si 3p": {"electrons_per_atom": 3.0, "centre_eV": -4.21, "lower_mark_eV": -7.6, "upper_mark_eV": -2.2}}, "states_at_the_fermi_level_per_eV_per_atom": 0.54, "mean_states_per_eV_per_atom_in_ranges_from_the_fermi_level": {"−1.5 to 0 eV": 0.69, "−0.3 to 0 eV": 0.43, "0 to 0.3 eV": 0.7, "0 to 1.5 eV": 1.23}, "shares_at_the_fermi_level_percent": {"V 3d": 92, "Si 3p": 3, "Ge 4p": 1, "the rest": 3}, "states_at_the_fermi_level_per_eV_per_atom_of_its_element": {"V 3d": 0.8, "Ge 4s": 0.004, "Ge 4p": 0.054, "Si 3p": 0.059}}, "ground_state": {"method": "r²SCAN", "program": "our DFT code", "energy_above_hull_meV_per_atom": 33, "magnetic_order": "none"}, "notes_on_the_results": {"notes": ["Within 1.5 eV of the Fermi level the density of states, per eV and atom and averaged over about 0.1 eV, is highest (1.88) at +1.05 eV. It stays above half of that from +0.43 to +1.48 eV. Within 1.5 eV of the Fermi level it is lowest (0.29) at −0.40 eV."]}, "run_times": {"this_property": ["Our DFT code, r²SCAN single point with density of states (16 atoms, 7×7×7 k-mesh, 12×12×12 k-mesh for the density of states): 26 s on 16 vCPUs (AMD EPYC)."]}}